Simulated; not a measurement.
{"formula": "Sr(BH4)2", "space_group": "Pbcn", "property": "spin–orbit splittings at the band edges", "method": {"name": "r²SCAN with spin–orbit coupling", "program": "dft", "known_error": "In our tests on 11 semiconductors with no atom heavier than tellurium, r²SCAN's split-off energies were typically 5% under the measured ones (in Carrier and Wei, arXiv:cond-mat/0403409), while its gaps are usually too narrow, and its spin splittings have had only one test against measurement (Sakano et al., arXiv:1205.3005)."}, "notes": ["The bands, and so the gap, were made self-consistent with spin–orbit coupling, with no atom moved.", "The crystal has an inversion, which with time reversal keeps every level twofold, so no band's spins are split.", "Coordinates of k are in the reciprocal axes of the conventional cell.", "The remaining notes are on the crystal's structure and ground state.", "The gap in r²SCAN is typically 20 to 30% too narrow, by our tests."], "values": {"r²SCAN_gap_without_the_coupling_eV": 6.31, "r²SCAN_gap_with_the_coupling_eV": 6.31, "valence_top_at": "Γ", "conduction_bottom_at": "near k = (0, 0, 0.38)", "valence_spin_splitting_meV": 0, "valence_spin_splitting_coefficient_α_eV_Å": 0, "conduction_spin_splitting_meV": 0, "conduction_spin_splitting_coefficient_α_eV_Å": 0}, "structure": {"cell": {"a": 6.759, "b": 8.523, "c": 7.744}, "sites": [["Sr", "4c", 0, 0.1335, 0.25], ["B", "8d", 0.2105, 0.1529, 0.5765], ["H", "8d", 0.0358, 0.1166, 0.5823], ["H", "8d", 0.2068, 0.3934, 0.2072], ["H", "8d", 0.2079, 0.4044, 0.9513], ["H", "8d", 0.2095, 0.2956, 0.5654]], "relaxed_in": "r²SCAN", "starting_structure": "a calculated one from the Materials Cloud three-dimensional crystals database, as copied in the data set Massive Atomic Diversity"}, "ground_state": {"method": "r²SCAN", "program": "dft", "energy_above_hull_meV_per_atom": 0, "magnetic_order": "none"}, "notes_on_the_results": {"notes": ["Without the coupling, neither edge is a threefold level that lies clear of the other bands, so no split-off energy is given."]}, "run_times": {"this_property": ["r²SCAN+SOC single point with band energies (44 atoms, 24 k-points, with a search for the band edges over many further k-points): 15 s on 16 vCPUs (AMD EPYC)."]}}